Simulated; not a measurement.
{"formula": "TiFeRuSi", "space_group": "F-43m", "property": "Bader charges", "method": {"name": "r²SCAN, with Bader's analysis of the density", "program": "our DFT code", "known_error": "In our tests on over 100 crystals, our DFT code's and VASP's mean charges of an element differed by 0.01 e in the median, and by about 0.3 e at most, in perchlorates, where our DFT code's match a calculation with all the electrons."}, "notes": ["A Bader charge is not an oxidation state: in a salt it's usually smaller, and in an alloy it also counts how the atoms share the space.", "Our own script averages the atoms' charges, and gives any maximum of the density on a bond between two like atoms of a non-metal or metalloid to those atoms.", "The remaining notes are on the crystal's structure and ground state.", "r²SCAN puts the magnetic metals Cr, Fe and Co too low in energy beside many of their compounds, so one that has been made can seem unstable, most of all where that element is among its competing phases.", "In an intermetallic compound, boride, carbide or silicide of a transition metal, the gap in r²SCAN can be too wide as well as too narrow."], "values": {"mean_charges_e": {"Ti": 1.41, "Fe": -0.33, "Ru": -1.17, "Si": 0.09}, "mean_basin_volumes_Å3": {"Ti": 8.4, "Fe": 12.0, "Ru": 16.8, "Si": 12.1}}, "structure": {"cell": {"a": 5.821}, "sites": [["Ti", "4a", 0, 0, 0], ["Fe", "4c", 0.25, 0.25, 0.25], ["Ru", "4d", 0.75, 0.75, 0.75], ["Si", "4b", 0.5, 0.5, 0.5]], "relaxed_in": "r²SCAN", "starting_structure": "a calculated one from the Open Quantum Materials Database"}, "ground_state": {"method": "r²SCAN", "program": "our DFT code", "energy_above_hull_meV_per_atom": 39, "magnetic_order": "none"}, "run_times": {"this_property": ["Our DFT code, r²SCAN single point with Bader charges (4 atoms, 9×9×9 k-mesh): 8 s on 4 vCPUs (AMD EPYC)."]}}